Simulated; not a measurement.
{"property": "binding energies and charge levels of a defect pair", "host": "bulk 2H-MoS₂", "formula": "MoS2", "space_group": "P6_3/mmc", "defect": "W on a site of Mo next to a vacancy of Mo", "symbol": "W_Mo–v_Mo", "method": "The defects' values and the gaps are calculated by DFT, and not measured. The main ones are the hybrid HSE06's, with r²SCAN's beside them where those were obtained. The program is the DFT code, a plane-wave PAW code, at 420 eV, with one mean-value k-point in each supercell. In every functional the cell is held at the measured lattice, and the host's sites and the distances between them are r²SCAN's. At each charge r²SCAN relaxed many starts in the small cell (sites, bonds made or broken, spins and random moves), and the best of those in the main cell. HSE06 then relaxed the best few at the charges that might be stable, with further starts where a carrier might settle on one atom. Charged cells have Kumagai and Oba's correction (Phys. Rev. B 89, 195205), by our own code, with the static permittivity. Band edges are the perfect crystal's in the same functional, a hybrid's from a coarse mesh plus r²SCAN's change to a fine one, and they aren't shifted to the measured gap. As a check of the size, r²SCAN's lowest structures were relaxed again in the large cell. There is no spin–orbit coupling, dispersion term or vibrational energy. Each run's spin is collinear and fixed. Open shells with no net spin were tried only on dangling bonds in a covalent crystal, or where some moments had turned over by themselves. Holes on separate anions were mostly tried only with parallel spins, so their net spin is undecided.", "known_error": "Against 60 measured levels of pairs, most of them in Si and none a deep one in an oxide, this method's HSE06 missed by 0.09 eV on average and by at most 0.42, so close levels or spins may be in the wrong order, and 14 of the 60 came out metastable or at or beyond a band's edge. Against 18 measured binding energies HSE06 missed by 0.21 eV on average and by at most 0.74, nearly always binding too strongly. Other functionals' values weren't checked against measurements. Levels in wide-gap oxides and nitrides are probably less sure, since they move with the share of exact exchange. The large cell moved about 95% of r²SCAN's levels and bindings by 0.09 eV or less, though it tends to move a layered host's further. Searching 61 defects again, with three times the random moves, found a lower state in HSE06 for 5 of them, by 0.2 to 0.5 eV, and at 7 of 183 stable charges.", "definitions": "The two parts are nearest neighbours of their kinds of site, and an interstitial lies beside its partner or on an atom beside it. A binding energy is the separate parts' energy less the pair's, so it's positive where they attract. At a fixed charge the parts share it in the cheapest way that their counted states allow, which may leave a hole (h⁺) or an electron (e⁻) to the crystal. At a given Fermi level each has its own stable charge, and electrons come and go at that level. A neutral defect is the lowest of its neutral state and its charged ones with their carriers given to the crystal, at the band's edge or self-trapped. Each charge has the lowest sites, shape and spin that were found for it, so a level may join states on unlike sites. Levels are thermodynamic. Stable charges, structures and unlabelled values are HSE06's. A level at or just beyond an edge is of a localised state, and may lie inside the real gap, above all where HSE06's is too narrow. Another functional's values are for the same charges, from its own valence band, and may lie outside its own gap. They're left out where no such state was obtained in it, or its lowest isn't counted. A state isn't counted if a carrier has over 30% of its weight spread on the far half of the atoms, so shallow, hydrogen-like levels are missing, and such a donor or acceptor shows as charged across the gap. Nor is one in which the host breaks down at an extreme charge, by joining its anions with more holes than the parts bring or by further atoms leaving their sites, though most that have a milder charge's shape do count, as do most pairs with v_O at +2. Such states weren't searched in full. A state's energy is its cell's less the perfect cell's, with its electrons exchanged at the valence band's top and no reservoir for its atoms. Its nearest atoms are in Å from its middle. An atom's moment is the spin in its share of the cell, which can be a neighbour's dangling bond's. A small v is a vacancy.", "notes_with_values_in_HSE06_unless_they_name_another_method": ["Some of these results are doubtful; see the notes after them."], "band_gap_eV": {"HSE06": 1.44, "r2SCAN": 1.0}, "binding_energies": {"at_fixed_charge": [{"reaction": "W_Mo(0) + v_Mo(0) → W_Mo–v_Mo(0)", "binding_eV": {"HSE06": -0.11, "r2SCAN": 0.08, "r2SCAN_in_the_large_cell": 0.09}}, {"reaction": "W_Mo(0) + v_Mo(-1) → W_Mo–v_Mo(-1)", "binding_eV": {"HSE06": -0.12, "r2SCAN": 0.1, "r2SCAN_in_the_large_cell": 0.1}}, {"reaction": "W_Mo(0) + v_Mo(-2) → W_Mo–v_Mo(-2)", "binding_eV": {"HSE06": -0.04, "r2SCAN": 0.07, "r2SCAN_in_the_large_cell": 0.08}}, {"reaction": "W_Mo(0) + v_Mo(-3) → W_Mo–v_Mo(-3)", "binding_eV": {"HSE06": 0.09, "r2SCAN": 0.08, "r2SCAN_in_the_large_cell": 0.11}}], "by_fermi_level_in_HSE06": [{"fermi_level": "the valence band's top", "reaction": "W_Mo(0) + v_Mo(0) → W_Mo–v_Mo(0)", "binding_eV": {"HSE06": -0.11}}, {"fermi_level": "mid-gap", "reaction": "W_Mo(0) + v_Mo(-1) → W_Mo–v_Mo(-1)", "binding_eV": {"HSE06": -0.12}}, {"fermi_level": "the conduction band's bottom", "reaction": "W_Mo(0) + v_Mo(-3) → W_Mo–v_Mo(-3)", "binding_eV": {"HSE06": 0.09}}], "between_neutral_defects_in_HSE06": {"binding_eV": {"HSE06": -0.11}, "with_their_carriers_in_the_crystal": []}}, "stable_charges_in_HSE06": [0, -1, -2, -3], "charge_transition_levels": [{"transition": "(0/-1)", "above_valence_band_eV": {"HSE06": 0.21, "r2SCAN": 0.04, "r2SCAN_in_the_large_cell": 0.04}, "below_conduction_band_in_HSE06_eV": 1.22}, {"transition": "(-1/-2)", "above_valence_band_eV": {"HSE06": 0.73, "r2SCAN": 0.52, "r2SCAN_in_the_large_cell": 0.46}, "below_conduction_band_in_HSE06_eV": 0.71}, {"transition": "(-2/-3)", "above_valence_band_eV": {"HSE06": 1.29, "r2SCAN": 1.01, "r2SCAN_in_the_large_cell": 0.92}, "below_conduction_band_in_HSE06_eV": 0.14}], "parts_alone": {"W_Mo": {"stable_charges_in_HSE06": [0], "charge_transition_levels": []}, "v_Mo": {"stable_charges_in_HSE06": [0, -1, -2, -3], "charge_transition_levels": [{"transition": "(0/-1)", "above_valence_band_eV": {"HSE06": 0.2, "r2SCAN": 0.05, "r2SCAN_in_the_large_cell": 0.05}, "below_conduction_band_in_HSE06_eV": 1.24}, {"transition": "(-1/-2)", "above_valence_band_eV": {"HSE06": 0.82, "r2SCAN": 0.49, "r2SCAN_in_the_large_cell": 0.44}, "below_conduction_band_in_HSE06_eV": 0.62}, {"transition": "(-2/-3)", "above_valence_band_eV": {"HSE06": 1.42, "r2SCAN": 1.02, "r2SCAN_in_the_large_cell": 0.94}, "below_conduction_band_in_HSE06_eV": 0.02}]}}, "states": [{"method": "HSE06", "charge": 0, "stable_for_fermi_levels_eV": [0.0, 0.21], "net_spin_μB": 0, "structure": "One W lies on a 6-fold site of Mo, with 6 S at 2.29 to 2.43 Å. A 6-fold site of Mo is empty, 3.18 Å from the W.", "energy_eV": {"HSE06": -461.732}, "of_which_Kumagai_Oba_correction_eV": 0, "nearest_atoms": ["W 1.59 -0.03 -0.03", "S 0.09 -0.89 -1.54", "S 3.21 -0.90 -1.52", "S 3.16 -0.90 1.56", "S 1.53 1.86 -1.50", "S 0.02 -0.96 1.54", "S 1.54 1.83 1.54", "S -3.21 -0.97 -1.50", "S -3.27 -0.87 1.57", "S -1.65 1.96 -1.50", "S -1.54 1.98 1.58", "Mo 0.06 -2.71 0.05", "Mo 3.18 -2.74 0.02", "Mo 4.75 0.04 0.03", "Mo -3.23 -2.70 -0.01", "Mo -4.78 -0.03 0.08", "Mo -3.14 2.84 0.00", "Mo 3.15 2.77 0.02", "Mo -0.05 2.84 0.07"], "next_state_found": {"method": "HSE06", "higher_by_eV": {"HSE06": 0.06}, "net_spin_μB": 0, "structure": "One W lies on a 6-fold site of Mo, with 6 S at 2.33 to 2.42 Å. A 6-fold site of Mo is empty, 3.18 Å from the W. Its largest moments, in μB, are 0.51 on S, 0.50 on S, -0.43 on Mo, -0.41 on Mo, -0.11 on Mo and -0.10 on Mo. With opposed moments it may be a broken-symmetry stand-in, in which case the true spin state and the gaps to other spins may differ."}}, {"method": "HSE06", "charge": -1, "stable_for_fermi_levels_eV": [0.21, 0.73], "net_spin_μB": 1, "structure": "One W lies on a 6-fold site of Mo, with 6 S at 2.34 to 2.41 Å. A 6-fold site of Mo is empty, 3.19 Å from the W. Its largest moments, in μB, are 0.33 on Mo, 0.30 on Mo, 0.20 on Mo and 0.16 on Mo.", "energy_eV": {"HSE06": -461.519}, "of_which_Kumagai_Oba_correction_eV": 0.326, "nearest_atoms": ["W -0.83 -1.36 0.00", "S -0.87 0.38 1.56", "S -0.87 0.39 -1.55", "S -2.38 -2.33 1.54", "S -2.38 -2.32 -1.54", "S 0.83 -2.22 1.51", "S 0.83 -2.22 -1.51", "S 2.48 0.41 1.53", "S 2.49 0.40 -1.54", "S 0.83 3.28 1.53", "S 0.84 3.29 -1.54", "Mo -2.38 1.30 0.00", "Mo -3.96 -1.40 0.00", "Mo -2.35 -4.14 0.00", "Mo 2.50 -1.34 0.00", "Mo 4.01 1.34 -0.01", "Mo -0.68 4.16 0.00", "Mo 0.84 -4.09 0.00", "Mo 2.41 4.15 0.00"], "next_state_found": {"method": "HSE06", "higher_by_eV": {"HSE06": 0.04}, "net_spin_μB": 3, "structure": "One W lies on a 6-fold site of Mo, with 6 S at 2.33 to 2.42 Å. A 6-fold site of Mo is empty, 3.17 Å from the W. Its largest moments, in μB, are 0.52 on S, 0.52 on S, 0.39 on Mo, 0.39 on Mo, 0.35 on Mo and 0.30 on Mo."}}, {"method": "HSE06", "charge": -2, "stable_for_fermi_levels_eV": [0.73, 1.29], "net_spin_μB": 2, "structure": "One W lies on a 6-fold site of Mo, with 6 S at 2.34 to 2.41 Å. A 6-fold site of Mo is empty, 3.18 Å from the W. Its largest moments, in μB, are 0.38 on Mo, 0.37 on Mo, 0.35 on Mo, 0.30 on Mo, 0.22 on Mo and 0.12 on W.", "energy_eV": {"HSE06": -460.789}, "of_which_Kumagai_Oba_correction_eV": 0.924, "nearest_atoms": ["W -1.59 -0.03 0.00", "S -0.08 -0.92 1.54", "S -0.07 -0.92 -1.53", "S -3.20 -0.90 -1.54", "S -3.20 -0.90 1.54", "S -1.53 1.84 -1.51", "S -1.53 1.84 1.51", "S 3.25 -0.92 1.53", "S 3.26 -0.92 -1.54", "S 1.59 2.00 -1.52", "S 1.59 2.00 1.53", "Mo -0.06 -2.71 0.00", "Mo -3.19 -2.73 0.00", "Mo -4.76 0.04 0.00", "Mo 4.77 -0.02 0.00", "Mo 3.23 -2.70 0.00", "Mo -3.16 2.77 0.00", "Mo 0.06 2.87 0.00", "Mo 3.13 2.87 0.00"], "next_state_found": {"method": "HSE06", "higher_by_eV": {"HSE06": 0.07}, "net_spin_μB": 0, "structure": "One W lies on a 6-fold site of Mo, with 6 S at 2.32 to 2.42 Å. A 6-fold site of Mo is empty, 3.21 Å from the W."}}, {"method": "HSE06", "charge": -3, "stable_for_fermi_levels_eV": [1.29, 1.44], "net_spin_μB": 1, "structure": "One W lies on a 6-fold site of Mo, with 6 S at 2.32 to 2.42 Å. A 6-fold site of Mo is empty, 3.19 Å from the W. Its largest moments, in μB, are 0.46 on Mo, 0.34 on Mo, -0.33 on Mo, 0.29 on Mo, 0.10 on S and 0.10 on S. With opposed moments it may be a broken-symmetry stand-in, in which case the true spin state and the gaps to other spins may differ.", "energy_eV": {"HSE06": -459.496}, "of_which_Kumagai_Oba_correction_eV": 1.779, "nearest_atoms": ["W -1.60 -0.05 0.00", "S -0.08 -0.91 -1.53", "S -0.08 -0.91 1.54", "S -3.20 -0.89 -1.54", "S -3.20 -0.89 1.54", "S 3.21 -0.89 1.51", "S 3.22 -0.90 -1.52", "S -1.50 1.84 -1.50", "S -1.50 1.84 1.50", "S 1.60 2.01 -1.52", "S 1.60 2.01 1.52", "Mo -0.04 -2.72 0.00", "Mo -3.19 -2.72 0.00", "Mo -4.75 0.05 0.00", "Mo 4.77 0.02 0.00", "Mo 3.23 -2.68 0.00", "Mo -3.14 2.78 0.00", "Mo 0.09 2.90 0.00", "Mo 3.18 2.88 0.00"], "next_state_found": {"method": "HSE06", "higher_by_eV": {"HSE06": 0.21}, "net_spin_μB": 3, "structure": "One W lies on a 6-fold site of Mo, with 6 S at 2.35 to 2.40 Å. A 6-fold site of Mo is empty, 3.17 Å from the W. Its largest moments, in μB, are 0.53 on Mo, 0.48 on Mo, 0.45 on Mo, 0.36 on Mo, 0.36 on Mo and 0.21 on W."}}, {"method": "HSE06", "charge": -4, "stable_for_fermi_levels_eV": null, "net_spin_μB": 0, "structure": "One W lies on a 6-fold site of Mo, with 6 S at 2.33 to 2.40 Å. A 6-fold site of Mo is empty, 3.18 Å from the W.", "energy_eV": {"HSE06": -457.628}, "of_which_Kumagai_Oba_correction_eV": 2.881}], "search": {"charges_tried": [-6, -5, -4, -3, -2, -1, 0, 1, 2], "r2SCAN_relaxations_in_the_small_cell": 333, "r2SCAN_relaxations_in_the_main_cell": 29, "HSE06_relaxations": 13}, "host_crystal": {"lattice": "measured (Physical Review B 65, 0921051, 2002), with the atoms relaxed in r²SCAN", "primitive_cell_Å": ["3.1690 0.0000 0.0000", "-1.5845 2.7444 0.0000", "0.0000 0.0000 12.3240"], "atoms_Å": ["Mo 0.0000 1.8296 3.0810", "Mo 1.5845 0.9148 9.2430", "S 0.0000 1.8296 7.6898", "S 1.5845 0.9148 4.6342", "S 1.5845 0.9148 1.5278", "S 0.0000 1.8296 10.7962"], "static_permittivity_in_r2SCAN_xx_yy_zz": [14.9, 14.9, 6.0], "supercells": {"small": {"atoms": 72, "nearest_image_Å": 11}, "main": {"atoms": 120, "nearest_image_Å": 12.7, "matrix": [[4, 0, 0], [0, -1, -1], [3, 5, 0]], "k_point": [0.23, 0.27, 0.25]}, "large": {"atoms": 240, "nearest_image_Å": 17.6}}}, "notes_on_the_results": {"notes_with_values_in_HSE06_unless_they_name_another_method": ["W_Mo–v_Mo(0) has another spin within 0.1 eV, so its spin is undecided.", "W_Mo–v_Mo(-1) has another spin within 0.1 eV, so its spin is undecided.", "W_Mo–v_Mo(-2) has another spin within 0.1 eV, so its spin is undecided.", "W_Mo–v_Mo(-3) moves, in r²SCAN, by -0.20 eV in the large cell, so its energy isn't converged with the size.", "W_Mo–v_Mo(-3) fits a point charge poorly, so its correction may be off by 0.2 eV, by a rough estimate.", "v_Mo(0) has another spin within 0.1 eV, so its spin is undecided.", "v_Mo(-2) has another spin within 0.1 eV, so its spin is undecided.", "v_Mo(-3) fits a point charge poorly, so its correction may be off by 0.2 eV, by a rough estimate."]}, "run_times": ["search of many r²SCAN relaxations, four at a time, in the small cell, 13 runs (71 to 72 atoms): 514 to 3,171 s each on 16 vCPUs (AMD EPYC).", "r²SCAN relaxation, in the main cell, 30 runs: 56 to 432 s each on 8 vCPUs (AMD EPYC, Intel Xeon).", "HSE06 band edges, in the primitive cell (6 atoms): 14 s on 32 vCPUs (AMD EPYC).", "r²SCAN band edges, in the primitive cell, 2 runs (6 atoms): 10 s each on 32 vCPUs (AMD EPYC).", "HSE06 relaxation, in the main cell, 14 runs: 6 to 23 s each on one H100.", "r²SCAN relaxation, in the large cell: 50 s on 32 vCPUs (AMD EPYC).", "r²SCAN relaxation, in the large cell, 4 runs: 6 to 9 s each on one H100."]}